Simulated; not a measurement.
{"formula": "RbTl2InCl6", "space_group": "R-3", "property": "orbital make-up of the electronic states", "method": {"name": "r²SCAN+rVV10, with Löwdin's projections of the states", "program": "our DFT code", "known_error": "In our tests on 61 crystals, our DFT code and VASP agreed within 0.05 eV on a centre and 1 point on a share nine times in ten, but another choice of orbitals often changes a share by 10 to 60% of itself, and typically moves a centre by 0.1 eV, or by 0.3 for an early metal's d and 0.7 for a metal's p."}, "notes": ["Our DFT code projects the states on free atoms' orbitals, made orthogonal by Löwdin's method, and our own script averages over energy, so counts and shares are approximate.", "A shell's centre is the mean energy of the middle 80% of its filled states, over all its element's atoms, and its marks are the means around their 10% and 90% points. Its count includes its share of the bonds, so a formally empty shell has one too.", "Energies are from the valence-band top, and states are counted down to −17 eV. A shell may have gaps between its marks, so its centre is a mean and needn't be a level. Weight in a distant band can pull a mark far out, and the centre too.", "The shares of the highest filled and the lowest empty state are means over any states that are degenerate with them. Those within 0.3 eV can differ, since a flatter band nearby can outweigh that state.", "The rest of the states lies in shells that aren't named, such as most elements' outer s, or in no orbital, as between the atoms. Most metals' empty p shells aren't projected on, so their neighbours' counts and shares take in part of that weight.", "These states are calculated without spin–orbit coupling, which would split In 5p, Rb 4p and Tl 6p.", "The remaining notes are on the crystal's structure and ground state.", "Without spin–orbit coupling, the gap in r²SCAN+rVV10 of a halide of Tl or Pb is typically about 10% too narrow."], "structure": {"cell": {"a": 8.035, "c": 16.761}, "sites": [["Rb", "3a", 0, 0, 0], ["Tl", "6c", 0, 0, 0.2647], ["In", "3b", 0, 0, 0.5], ["Cl", "18f", 0.0329, 0.27, 0.5877]], "relaxed_in": "r²SCAN+rVV10", "starting_structure": "a calculated one from the Alexandria database"}, "values": {"filled_shells": {"Rb 4p": {"electrons_per_atom": 6.0, "centre_eV": -8.89, "lower_mark_eV": -8.9, "upper_mark_eV": -8.8}, "Tl 6s": {"electrons_per_atom": 1.9, "centre_eV": -2.8, "lower_mark_eV": -4.0, "upper_mark_eV": -0.3}, "Tl 6p": {"electrons_per_atom": 0.7, "centre_eV": null, "lower_mark_eV": null, "upper_mark_eV": -0.9}, "In 5s": {"electrons_per_atom": 0.8, "centre_eV": -6.27, "lower_mark_eV": -14.3, "upper_mark_eV": -4.6}, "In 5p": {"electrons_per_atom": 1.4, "centre_eV": null, "lower_mark_eV": null, "upper_mark_eV": -2.6}, "Cl 3p": {"electrons_per_atom": 5.5, "centre_eV": -1.49, "lower_mark_eV": -3.4, "upper_mark_eV": -0.6}}, "shares_within_0.3_eV_of_the_valence_band_top_percent": {"Cl 3p": 70, "Tl 6s": 27, "Tl 6p": 2, "the rest": 1}, "shares_within_0.3_eV_of_the_conduction_band_bottom_percent": {"In 5s": 47, "Cl 3p": 31, "Tl 6p": 9, "the rest": 13}, "shares_of_the_highest_filled_state_percent": {"Cl 3p": 69, "Tl 6s": 28, "Tl 6p": 2, "the rest": 1}, "shares_of_the_lowest_empty_state_percent": {"In 5s": 49, "Cl 3p": 31, "Tl 6s": 2, "the rest": 18}}, "ground_state": {"method": "r²SCAN+rVV10", "program": "our DFT code", "energy_above_hull_meV_per_atom": 43, "magnetic_order": "none"}, "notes_on_the_results": {"notes": ["Part of Tl 6p lies far down, among the s bands, which pull its lower mark down to −14.1 eV, and can pull its centre too, which comes out at −3.77 eV, so neither is given as a value.", "Part of In 5p lies far down, among the s bands, which pull its lower mark down to −13.9 eV, and can pull its centre too, which comes out at −7.26 eV, so neither is given as a value.", "The highest energy at which Rb 4p holds most of the states is −8.80 eV, and the next band begins 3.80 eV above that.", "The remaining notes are on the crystal's structure and ground state.", "The crystal's relaxation began in space group R3 with 10 atoms in the primitive cell, and ended within 0.03 Å of the higher symmetry of space group R-3."]}, "run_times": {"this_property": ["Our DFT code, r²SCAN+rVV10 single point with density of states (10 atoms, 4×4×4 k-mesh, 9×9×9 k-mesh for the density of states): 38 s on 16 vCPUs (Intel Xeon)."]}}